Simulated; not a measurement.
{"formula": "CsAuI3", "space_group": "I4/mmm", "property": "large polarons", "method": {"name": "r²SCAN+rVV10, by Fröhlich's model and Feynman's solution of it, from the band masses, the Born charges and the vibrations at Γ, with the response to a field in r²SCAN", "program": "dft", "known_error": "In our tests on six simple semiconductors and halides, the electrons' coupling lay within 20% of the value that follows from measurements in five (listed by Devreese, arXiv:cond-mat/0004497) and was half of it in CuCl (whose measured phonon we took from memory), and holes, edges of d or f bands and compounds of Pb, Bi or Po weren't tested."}, "notes": ["Spin–orbit coupling is left out. Where an edge is made of the levels of Au or I, other than s levels, it can change that carrier's mass severalfold, and the other values change with the mass.", "Masses are in electron masses, at the polar phonons' energy from each band edge, and α is the Fröhlich coupling. The model leaves out short-range forces, which can trap a carrier whatever its α.", "Here k is in the reciprocal vectors of the cell that is given."], "caution": "Some of these results are doubtful; see the notes after them.", "values": {"electron_frohlich_coupling": null, "electron_polaron_binding_meV": null, "electron_polaron_mass_m_e": null, "hole_frohlich_coupling": null, "hole_polaron_binding_meV": null, "hole_polaron_mass_m_e": null, "mean_longitudinal_polar_phonon_meV": null}, "structure": {"cell": {"a": 8.216, "c": 11.992}, "sites": [["Cs", "4d", 0, 0.5, 0.25], ["Au", "2a", 0, 0, 0], ["Au", "2b", 0, 0, 0.5], ["I", "4e", 0, 0, 0.2183], ["I", "8h", 0.2689, 0.2689, 0]], "relaxed_in": "r²SCAN+rVV10", "starting_structure": "a measured one from the Crystallography Open Database"}, "ground_state": {"method": "r²SCAN+rVV10", "program": "dft", "energy_above_hull_meV_per_atom": 0, "magnetic_order": "none"}, "notes_on_the_results": {"notes": ["A polar vibration is so soft that the coupling depends on small errors in the forces. The lowest polar one lies at 35 cm⁻¹, and its kinetic energy is 75% Cs, 15% Au and 11% I. Adding (2.5 meV)² to the square of each vibration's energy changes the coupling by more than our limit of 8%.", "ε∞ is 11.81 and ε₀ is 16.0, and 1/ε∞ − 1/ε₀, as a mean over directions, is 0.0263. The longitudinal polar modes that screen most lie between 5 and 9 meV. Of all this, only ε∞ counts as a value.", "Electrons, at a point near k = (0.49, 0, 0.01): the conductivity mass is 0.16, and α uses ⟨√m⟩² = 0.23. Summed over the polar modes, α is 0.73, and with a mean phonon of 6 meV the length √(ħ/2mω) is 50.9 Å. The polaron is bound by 4.7 meV, and its mass is 0.19. With the band's anisotropy, the coupling is taken to add to the polaron's mass as α = 0.97 would in a round band. By direction and band, the masses run from about 0.070 to 2.9 or more, so one mass stands for them only roughly. At 0.25 Å⁻¹ from this edge the band is still within 0.02 eV of it, where even the heaviest fitted mass would put it 0.09 eV away. So the band is flatter along that way than the model takes it to be, or has another valley there, and these carriers' values are rough. None of these numbers for the electrons counts as a value, since they rest on that soft vibration.", "Holes, at a point near k = (0.41, 0, 0.03): the conductivity mass is 0.16, and α uses ⟨√m⟩² = 0.23. Summed over the polar modes, α is 0.70, and with a mean phonon of 6 meV the length √(ħ/2mω) is 51.0 Å. The polaron is bound by 4.6 meV, and its mass is 0.19. With the band's anisotropy, the coupling is taken to add to the polaron's mass as α = 0.90 would in a round band. By direction and band, the masses run from about 0.069 to 1.6 or more, so one mass stands for them only roughly. None of these numbers for the holes counts as a value, since they rest on that soft vibration.", "With so narrow a calculated gap, ε∞ and a light band's mass can be far off, and the polarons' values with them.", "The remaining notes are on the crystal's structure and ground state.", "Only estimates put some other structures of this formula higher, so one may still be lower. They rest partly on a stored DFT result in the DFT code's r²SCAN, shifted by a fit to the scale of the DFT code's r²SCAN+rVV10, and partly on a structure that a learned potential relaxed, and DFT didn't.", "In our tests on compounds of Rh, Ir, Pd, Pt or Au with oxygen or a halogen, so narrow a gap in r²SCAN+rVV10 was typically 45 to 65% narrower than HSE06's, which may itself be too wide."]}, "run_times": {"this_property": ["r²SCAN+rVV10 finite-difference Γ-point phonons with their ground state (10 atoms, 5×5×5 k-mesh): 1.7 min on 16 vCPUs (AMD EPYC).", "r²SCAN DFPT permittivity and Born charges with their ground state (10 atoms, 5×5×5 k-mesh, 9×9×9 k-mesh for the density and further k-points of its own for the field's response): 91 s on 16 vCPUs (AMD EPYC).", "r²SCAN+rVV10 single point with band energies, 2 runs (10 atoms, 75 k-points, bands at 197 k-points): 26 to 30 s each on 16 vCPUs (AMD EPYC).", "r²SCAN+rVV10 single point with band energies, 2 runs (10 atoms, 75 k-points, bands at 1 k-point): 16 to 22 s each on 4 vCPUs (Intel Xeon).", "Together these used 69 vCPU-minutes."]}}